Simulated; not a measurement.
{"formula": "HfMo5", "space_group": "Cmmm", "property": "optical response and colour of a metal", "method": {"name": "r²SCAN", "program": "dft", "known_error": "In our tests on 21 metals, its reflectance near 633 nm missed the measured one by 4 percentage points in the median, but by 19 to 28 in copper, TiN and AuAl₂, and in an earlier test by 38 in VN."}, "notes": ["The spectrum is that of independent particles, without local fields or spin–orbit coupling. The free electrons' damping isn't calculated, but taken as 0.1 eV. The transitions between bands are smeared by 0.1 eV, and their lifetimes, which would smooth peaks and dips, are left out.", "A reflectance is a flat surface's at normal incidence, and the colour is that of its mirror reflection in daylight. They and ε are means over polarisations. The film is free-standing and has that mean ε, and the sunlight is AM1.5G. The sphere is far smaller than the wavelength, and a value for a range is a mean over photon energy.", "The lowest plasmon is taken as the first energy at which ε₁ rises through zero with an ε₂ under 2, or under 5 if that zero is sharp. The strongest peak of energy loss can lie far higher. Over 8 eV ε₁ often grazes zero, so the plasmon can be many eV wide, and another zero could have counted. Its energy hasn't been tested against measurement."], "values": {"unscreened_plasma_energy_of_free_electrons_eV": 7.08, "least_unscreened_plasma_energy_over_polarisations_eV": 6.92, "polarisation_of_plasmon_and_onset": "none, as they are those of the mean ε", "lowest_plasmon_eV": 11.07, "interband_onset_eV": null, "reflectance_percent": {"450 nm": 57, "550 nm": 60, "633 nm": 60, "650 nm": 61}, "permittivity_at_633_nm": {"ε1": -1.6, "ε2": 29}, "interband_ε2": {"0.5 eV": 61, "0.75 eV": 48, "1 eV": 39, "1.25 eV": 37, "1.5 eV": 31, "2 eV": 28, "3 eV": 22, "5 eV": 16}, "plasmonic_quality_−ε1/ε2_at_633_nm": 0.06, "colour_CIELAB": {"L*": 82, "a*": -1, "b*": 2, "C*": 2}, "sunlight_absorbed_by_an_opaque_piece_percent": 33, "daylight_through_a_10_nm_film_percent": 15, "width_of_hyperbolic_range_eV": 0.0, "absorption_of_a_small_sphere_in_water_um2_per_um3": {"400 to 700 nm": 10, "700 to 1350 nm": 3.8}, "mean_interband_ε2_from_800_to_2500_nm": 42}, "structure": {"cell": {"a": 4.547, "b": 13.513, "c": 3.192}, "sites": [["Hf", "2a", 0, 0, 0], ["Mo", "2c", 0.5, 0, 0.5], ["Mo", "4i", 0, 0.3328, 0], ["Mo", "4j", 0, 0.1731, 0.5]], "relaxed_in": "r²SCAN", "starting_structure": "a calculated one from the Alexandria database"}, "ground_state": {"method": "r²SCAN", "program": "dft", "energy_above_hull_meV_per_atom": 53, "magnetic_order": "none"}, "notes_on_the_results": {"notes": ["The free electrons' plasma energy is 7.08 eV (7.1 along a, 6.9 along b and 7.2 along c). With the transitions between bands, the lowest plasmon lies at 11.07 eV, where the mean ε₁ rises through zero and ε₂, with the free electrons' part, is 1.0.", "The mean ε₂ of the transitions between bands is already over 1 at 0.3 eV, the lowest energy that is looked at, so no onset is given. A clear window, in which it stays under 1 just above the plasmon, is looked for only where the plasmon lies under 5 eV.", "At 633 nm, by axis, ε is −2.6 + 28i along a, 0.78 + 31i along b and −2.9 + 27i along c.", "The absorption of a small sphere of it in water has no strong, clear peak between 0.5 and 5 eV, but rises to 30 μm² per μm³ by 5 eV. The sphere's plasmon needs ε₁ near −3.5 and a small ε₂.", "From 2.89 eV to 3.28 eV, ε₁ is negative for one polarisation and positive for another, and that is the widest of several such stretches. But to count as hyperbolic it has to be larger in size than ε₂ in both, and no such range is 0.05 eV wide. Within that stretch it comes nearest at 3.08 eV, where ε is 1.6 + 22i along a, −2.5 + 23i along b and −1.2 + 23i along c."]}, "run_times": {"this_property": ["r²SCAN single point with independent-particle optics (6 atoms, 640 k-points, 160-point k-mesh for the optics, 109 bands, k·p interpolation between the k-points): 55 s on 4 vCPUs (AMD EPYC)."]}}